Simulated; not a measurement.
{"formula": "NaSi2N3", "space_group": "Cmc2_1", "property": "band gap under pressure", "method": {"name": "r²SCAN, from cells of slightly less and more volume with the shape and atoms relaxed, at 0 K", "program": "dft", "known_error": "In our tests of r²SCAN on nine mostly stiff crystals without moments, the gap's dE/d ln V was on average 1.0 eV from the measured one and its dE/dP 7 meV per GPa, though a soft crystal's error per GPa can be many times that."}, "notes": ["The remaining notes are on the crystal's structure and ground state.", "The gap in r²SCAN is typically 20 to 30% too narrow, by our tests."], "values": {"gap_slope_with_pressure_meV_per_GPa": 47.5, "gap_slope_with_log_volume_eV": -9.47, "least_direct_gap_slope_with_log_volume_eV": -10.2, "hydrostatic_bulk_modulus_GPa": 200}, "structure": {"cell": {"a": 9.453, "b": 5.489, "c": 4.875}, "sites": [["Na", "4a", 0, 0.1638, 0], ["Si", "8b", 0.1708, 0.3462, 0.4728], ["N", "4a", 0, 0.2735, 0.5152], ["N", "8b", 0.2192, 0.3747, 0.1253]], "relaxed_in": "r²SCAN", "starting_structure": "a calculated one from the Materials Project"}, "ground_state": {"method": "r²SCAN", "program": "dft", "energy_above_hull_meV_per_atom": 0, "band_gap_eV": 4.94, "magnetic_order": "none"}, "notes_on_the_results": {"notes": ["With 2% less and more volume (steps of 0.02 in ln V), and the shape and atoms relaxed, the pressure changes by +4.13 and −3.85 GPa, which is a bulk modulus of 200 GPa. Each 1% of volume changes a by 0.27%, b by 0.36% and c by 0.37%.", "The r²SCAN gap changes by +191 meV when squeezed and by −188 meV when stretched, so dE/d ln V is −9.47 eV and dE/dP is 47.5 meV per GPa.", "The least direct gap changes by +206 meV when squeezed and by −202 meV when stretched, so its dE/d ln V is −10.19 eV and its dE/dP is 51.1 meV per GPa."]}, "run_times": {"this_property": ["r²SCAN relaxation in a fixed cell, 6 runs (12 atoms, 300 k-points): from 8 s (2 steps) to 15 s (4 steps) on 16 vCPUs (AMD EPYC), summing to 74 s.", "r²SCAN single point with band energies, 3 runs (12 atoms): from 11 s (96 k-points, bands at 52 k-points) to 12 s (72 k-points, bands at 56 k-points) on 4 vCPUs (AMD EPYC), summing to 34 s.", "Together these used 22 vCPU-minutes."]}}